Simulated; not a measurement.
{"formula": "TiS3", "space_group": "P2_1/m", "property": "the optical frequencies, with the atoms that move in each", "method": {"name": "lattice dynamics at Γ, starting from the crystal as relaxed in PBEsol", "program": "our DFT code", "run_in": "PBEsol", "as_run": ["Our DFT code calculated the vibrations at Γ by perturbation theory in PBEsol, for the relaxed crystal."], "in_general": "The harmonic frequencies at the zone centre of the primitive cell are calculated in the ground state's own method and magnetic order, for a metal or an insulator. They leave out the longitudinal shift, anharmonicity and the rest of the zone, so they can't show that a crystal is stable. Against 15 or more crystals' measurements, r²SCAN's and HSE06's highest frequency was typically 2 or 3% off, more if soft. Our DFT code gives the force constants, or VASP the forces on displaced atoms, from which our own scripts take them. The scripts impose the crystal's symmetry and the acoustic sum rule, and find the modes."}, "notes": ["Our DFT code calculated the vibrations at Γ by perturbation theory in PBEsol, for the relaxed crystal."], "structure": {"cell": {"a": 4.902, "b": 3.365, "c": 8.86, "beta": 97.15}, "sites": [["Ti", "2e", 0.2159, 0.25, 0.3483], ["S", "2e", 0.0317, 0.25, 0.8197], ["S", "2e", 0.6137, 0.25, 0.8206], ["S", "2e", 0.7385, 0.25, 0.4496]], "relaxed_in": "PBEsol", "starting_structure": "a measured one from the Crystallography Open Database"}, "values": {"lowest_optical_vibration_at_Γ_in_cm⁻¹": 73, "highest_vibration_at_Γ_without_the_longitudinal_shift_in_cm⁻¹": 537}, "notes_on_the_results": {"notes": ["Optical vibrations at Γ in cm⁻¹, each with the element that has the largest share of its kinetic energy: 73 (97% S), 78 (93% S), 84 (100% S), 94 (100% S), 114 (75% S), 127 (61% S), 166 (89% S), 168 (73% S), 207 (100% S), 219 (100% S), 271 (66% Ti), 273 (64% Ti), 285 (95% S), 292 (86% S), 299 (77% S), 317 (53% Ti), 344 (60% Ti), 364 (54% S), 397 (50% S), 534 (97% S), 537 (96% S). In a polar crystal these are the transverse frequencies.", "Each element's frequency in cm⁻¹, if one of its atoms moved in every primitive cell, all in step, with the other atoms held, as a root mean square over sites and directions: Ti 270 and S 264. That leaves out the forces between an atom and its own copies, the nearest 3.4 Å away, so an atom that moved alone could be far faster. The root mean square of all the frequencies at Γ, with the three acoustic ones as zero, is 265 cm⁻¹."]}, "run_times": {"this_calculation": ["Our DFT code, PBEsol DFPT Γ-point phonons with their ground state (8 atoms, 288 k-points): 40 s on 16 vCPUs (AMD EPYC)."]}}